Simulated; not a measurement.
{"series": "On α-PdCl₂(110), one Pd atom takes one hfac after another", "what_changes": "their number", "about": "These values are gathered from the members' own records, and the series may have further members that aren't given here. A pair of members is compared in the methods that have both. The methods disagree on it if two put it in opposite orders, each by more than any stated margin, and it's otherwise too close to tell if one is within that margin. Signs are counted likewise. A percentage is null where the mean size is within the margin. Agreement between methods doesn't show that they're right.", "quantities": [{"quantity": "the energy to take up the last ligand from its acid, in eV", "methods_and_checks": ["A model of a step in thermal atomic layer etching. Materials and reagents are varied systematically, so this pair needn't be a known or workable etch. Each value is the energy of its equation's right side less the left, so a large positive one is a very unfavourable step. What isn't in square brackets is a gas. Each gas is the one written molecule, though some would condense or form dimers, as those of Al and Ga do strongly. Plane-wave PAW DFT, with no zero-point terms. Learned potentials proposed the structures, r²SCAN+rVV10 converged them, and any other method is a single point on those. RPBE has no dispersion term, so can put a state that dispersion binds, as it does a large adsorbed molecule, far too high. This sort missed our check against the temperatures at which chlorosilanes and TiCl₄ begin to etch fluoride powders, which tests only an order. Over 17 cases, the energy of an atom's whole removal from one flat face in r²SCAN+rVV10 put 28 of 38 like pairs (74%) in the measured order, where the mark was 75% and chance gives 50%. Those cases rest on seven slabs, and no other ligand or sort of surface was tested. With two or more ligands on the atom, one search alone can miss a far lower form. "], "members": [{"member": "1", "note": "[surface] + Hhfac → [Pd with 1 hfac] + HCl. hfac is hexafluoroacetylacetonate.", "r²SCAN+rVV10": 1.16, "HSE06-D3(BJ)": 1.48, "rev-vdW-DF2": 1.18, "RPBE": 1.05}, {"member": "2", "note": "[Pd with 1 hfac] + Hhfac → [Pd with 2 hfac] + HCl. hfac is hexafluoroacetylacetonate. By a learned potential, the surface with 2 hfac on its Pd atom and 2 Cl fewer is metastable by about 0.2 eV.", "r²SCAN+rVV10": 0.63, "HSE06-D3(BJ)": 0.8, "rev-vdW-DF2": 0.73, "RPBE": 1.53}], "agreement": {"margin": 0.03, "all methods but RPBE": {"on_each_member's_sign": {"agree": 2, "disagree": 0}, "on_each_pair's_order": {"agree": 1, "disagree": 0}}, "all methods": {"on_each_member's_sign": {"agree": 2, "disagree": 0}, "on_each_pair's_order": {"agree": 0, "disagree": 1}}, "HSE06-D3(BJ) against r²SCAN+rVV10": {"on_each_member's_sign": {"agree": 2, "disagree": 0}, "on_each_pair's_order": {"agree": 1, "disagree": 0}, "mean_difference": 0.245, "mean_absolute_difference_as_percent_of_the_mean_size": 27.4, "mean_absolute_difference_in_changes_between_members_as_percent_of_their_mean_size": 28.3}, "rev-vdW-DF2 against r²SCAN+rVV10": {"on_each_member's_sign": {"agree": 2, "disagree": 0}, "on_each_pair's_order": {"agree": 1, "disagree": 0}, "mean_difference": 0.06, "mean_absolute_difference_as_percent_of_the_mean_size": 6.7, "mean_absolute_difference_in_changes_between_members_as_percent_of_their_mean_size": 15.1}, "RPBE against r²SCAN+rVV10": {"on_each_member's_sign": {"agree": 2, "disagree": 0}, "on_each_pair's_order": {"agree": 0, "disagree": 1}, "mean_difference": 0.395, "mean_absolute_difference_as_percent_of_the_mean_size": 56.4, "mean_absolute_difference_in_changes_between_members_as_percent_of_their_mean_size": 190.6}}}, {"quantity": "the energy for the atom to leave with its ligands, in eV", "methods_and_checks": ["A model of a step in thermal atomic layer etching. Materials and reagents are varied systematically, so this pair needn't be a known or workable etch. Each value is the energy of its equation's right side less the left, so a large positive one is a very unfavourable step. What isn't in square brackets is a gas. Each gas is the one written molecule, though some would condense or form dimers, as those of Al and Ga do strongly. Plane-wave PAW DFT, with no zero-point terms. Learned potentials proposed the structures, r²SCAN+rVV10 converged them, and any other method is a single point on those. RPBE has no dispersion term, so can put a state that dispersion binds, as it does a large adsorbed molecule, far too high. This sort missed our check against the temperatures at which chlorosilanes and TiCl₄ begin to etch fluoride powders, which tests only an order. Over 17 cases, the energy of an atom's whole removal from one flat face in r²SCAN+rVV10 put 28 of 38 like pairs (74%) in the measured order, where the mark was 75% and chance gives 50%. Those cases rest on seven slabs, and no other ligand or sort of surface was tested. With two or more ligands on the atom, one search alone can miss a far lower form. "], "members": [{"member": "1", "note": "[Pd with 1 hfac] → [vacancy] + PdCl(hfac). In r²SCAN+rVV10 the vacancy can heal by 1.3 eV.", "r²SCAN+rVV10": 3.63, "HSE06-D3(BJ)": 3.74, "rev-vdW-DF2": 3.02, "RPBE": 1.1}, {"member": "2", "note": "[Pd with 2 hfac] → [vacancy] + Pd(hfac)₂. By a learned potential, the surface with 2 hfac on its Pd atom and 2 Cl fewer is metastable by about 0.2 eV. In r²SCAN+rVV10 the vacancy can heal by 1.3 eV.", "r²SCAN+rVV10": 1.85, "HSE06-D3(BJ)": 1.96, "rev-vdW-DF2": 1.25, "RPBE": -1.17}], "agreement": {"margin": 0.03, "all methods but RPBE": {"on_each_member's_sign": {"agree": 2, "disagree": 0}, "on_each_pair's_order": {"agree": 1, "disagree": 0}}, "all methods": {"on_each_member's_sign": {"agree": 1, "disagree": 1}, "on_each_pair's_order": {"agree": 1, "disagree": 0}}, "HSE06-D3(BJ) against r²SCAN+rVV10": {"on_each_member's_sign": {"agree": 2, "disagree": 0}, "on_each_pair's_order": {"agree": 1, "disagree": 0}, "mean_difference": 0.11, "mean_absolute_difference_as_percent_of_the_mean_size": 4.0, "mean_absolute_difference_in_changes_between_members_as_percent_of_their_mean_size": 0.0}, "rev-vdW-DF2 against r²SCAN+rVV10": {"on_each_member's_sign": {"agree": 2, "disagree": 0}, "on_each_pair's_order": {"agree": 1, "disagree": 0}, "mean_difference": -0.605, "mean_absolute_difference_as_percent_of_the_mean_size": 22.1, "mean_absolute_difference_in_changes_between_members_as_percent_of_their_mean_size": 0.6}, "RPBE against r²SCAN+rVV10": {"on_each_member's_sign": {"agree": 1, "disagree": 1}, "on_each_pair's_order": {"agree": 1, "disagree": 0}, "mean_difference": -2.77, "mean_absolute_difference_as_percent_of_the_mean_size": 101.3, "mean_absolute_difference_in_changes_between_members_as_percent_of_their_mean_size": 27.5}}}, {"quantity": "the energy of the whole removal from this site, in eV", "methods_and_checks": ["A model of a step in thermal atomic layer etching. Materials and reagents are varied systematically, so this pair needn't be a known or workable etch. Each value is the energy of its equation's right side less the left, so a large positive one is a very unfavourable step. What isn't in square brackets is a gas. Each gas is the one written molecule, though some would condense or form dimers, as those of Al and Ga do strongly. Plane-wave PAW DFT, with no zero-point terms. Learned potentials proposed the structures, r²SCAN+rVV10 converged them, and any other method is a single point on those. RPBE has no dispersion term, so can put a state that dispersion binds, as it does a large adsorbed molecule, far too high. This sort missed our check against the temperatures at which chlorosilanes and TiCl₄ begin to etch fluoride powders, which tests only an order. Over 17 cases, the energy of an atom's whole removal from one flat face in r²SCAN+rVV10 put 28 of 38 like pairs (74%) in the measured order, where the mark was 75% and chance gives 50%. Those cases rest on seven slabs, and no other ligand or sort of surface was tested. With two or more ligands on the atom, one search alone can miss a far lower form. "], "members": [{"member": "1", "note": "[surface] + Hhfac → [vacancy] + PdCl(hfac) + HCl. In r²SCAN+rVV10 the vacancy can heal by 1.3 eV.", "r²SCAN+rVV10": 4.8, "HSE06-D3(BJ)": 5.23, "rev-vdW-DF2": 4.2, "RPBE": 2.14}, {"member": "2", "note": "[surface] + 2 Hhfac → [vacancy] + Pd(hfac)₂ + 2 HCl. In r²SCAN+rVV10 the vacancy can heal by 1.3 eV.", "r²SCAN+rVV10": 3.64, "HSE06-D3(BJ)": 4.24, "rev-vdW-DF2": 3.15, "RPBE": 1.4}], "agreement": {"margin": 0.03, "all methods but RPBE": {"on_each_member's_sign": {"agree": 2, "disagree": 0}, "on_each_pair's_order": {"agree": 1, "disagree": 0}}, "all methods": {"on_each_member's_sign": {"agree": 2, "disagree": 0}, "on_each_pair's_order": {"agree": 1, "disagree": 0}}, "HSE06-D3(BJ) against r²SCAN+rVV10": {"on_each_member's_sign": {"agree": 2, "disagree": 0}, "on_each_pair's_order": {"agree": 1, "disagree": 0}, "mean_difference": 0.515, "mean_absolute_difference_as_percent_of_the_mean_size": 12.2, "mean_absolute_difference_in_changes_between_members_as_percent_of_their_mean_size": 14.7}, "rev-vdW-DF2 against r²SCAN+rVV10": {"on_each_member's_sign": {"agree": 2, "disagree": 0}, "on_each_pair's_order": {"agree": 1, "disagree": 0}, "mean_difference": -0.545, "mean_absolute_difference_as_percent_of_the_mean_size": 12.9, "mean_absolute_difference_in_changes_between_members_as_percent_of_their_mean_size": 9.5}, "RPBE against r²SCAN+rVV10": {"on_each_member's_sign": {"agree": 2, "disagree": 0}, "on_each_pair's_order": {"agree": 1, "disagree": 0}, "mean_difference": -2.45, "mean_absolute_difference_as_percent_of_the_mean_size": 58.1, "mean_absolute_difference_in_changes_between_members_as_percent_of_their_mean_size": 36.2}}}, {"quantity": "the energy of the whole removal from the bulk crystal, in eV", "methods_and_checks": ["A model of a step in thermal atomic layer etching. Materials and reagents are varied systematically, so this pair needn't be a known or workable etch. Each value is the energy of its equation's right side less the left, so a large positive one is a very unfavourable step. What isn't in square brackets is a gas. Each gas is the one written molecule, though some would condense or form dimers, as those of Al and Ga do strongly. Plane-wave PAW DFT, with no zero-point terms. Learned potentials proposed the structures, r²SCAN+rVV10 converged them, and any other method is a single point on those. RPBE has no dispersion term, so can put a state that dispersion binds, as it does a large adsorbed molecule, far too high. This sort missed our check against the temperatures at which chlorosilanes and TiCl₄ begin to etch fluoride powders, which tests only an order. Over 17 cases, the energy of an atom's whole removal from one flat face in r²SCAN+rVV10 put 28 of 38 like pairs (74%) in the measured order, where the mark was 75% and chance gives 50%. Those cases rest on seven slabs, and no other ligand or sort of surface was tested. With two or more ligands on the atom, one search alone can miss a far lower form. "], "members": [{"member": "1", "note": "[Pd's share of the crystal] + Hhfac → PdCl(hfac) + HCl.", "r²SCAN+rVV10": 2.5, "HSE06-D3(BJ)": 2.68, "rev-vdW-DF2": 2.26, "RPBE": 1.25}, {"member": "2", "note": "[Pd's share of the crystal] + 2 Hhfac → Pd(hfac)₂ + 2 HCl.", "r²SCAN+rVV10": 1.34, "HSE06-D3(BJ)": 1.7, "rev-vdW-DF2": 1.22, "RPBE": 0.51}], "agreement": {"margin": 0.03, "all methods but RPBE": {"on_each_member's_sign": {"agree": 2, "disagree": 0}, "on_each_pair's_order": {"agree": 1, "disagree": 0}}, "all methods": {"on_each_member's_sign": {"agree": 2, "disagree": 0}, "on_each_pair's_order": {"agree": 1, "disagree": 0}}, "HSE06-D3(BJ) against r²SCAN+rVV10": {"on_each_member's_sign": {"agree": 2, "disagree": 0}, "on_each_pair's_order": {"agree": 1, "disagree": 0}, "mean_difference": 0.27, "mean_absolute_difference_as_percent_of_the_mean_size": 14.1, "mean_absolute_difference_in_changes_between_members_as_percent_of_their_mean_size": 15.5}, "rev-vdW-DF2 against r²SCAN+rVV10": {"on_each_member's_sign": {"agree": 2, "disagree": 0}, "on_each_pair's_order": {"agree": 1, "disagree": 0}, "mean_difference": -0.18, "mean_absolute_difference_as_percent_of_the_mean_size": 9.4, "mean_absolute_difference_in_changes_between_members_as_percent_of_their_mean_size": 10.3}, "RPBE against r²SCAN+rVV10": {"on_each_member's_sign": {"agree": 2, "disagree": 0}, "on_each_pair's_order": {"agree": 1, "disagree": 0}, "mean_difference": -1.04, "mean_absolute_difference_as_percent_of_the_mean_size": 54.2, "mean_absolute_difference_in_changes_between_members_as_percent_of_their_mean_size": 36.2}}}]}